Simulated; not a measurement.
{"formula": "Zr4MnNiP2", "space_group": "Pm", "property": "Bader charges", "method": {"name": "r²SCAN, with Bader's analysis of the density", "program": "our DFT code", "known_error": "In our tests on over 100 crystals, our DFT code's and VASP's mean charges of an element differed by 0.01 e in the median, and by about 0.3 e at most, in perchlorates, where our DFT code's match a calculation with all the electrons."}, "notes": ["Sites are numbered by element in the order of the structure's list, and are given only where an element's atoms differ by 0.05 e or more.", "A Bader charge is not an oxidation state: in a salt it's usually smaller, and in an alloy it also counts how the atoms share the space.", "Our own script averages the atoms' charges, and gives any maximum of the density on a bond between two like atoms of a non-metal or metalloid to those atoms.", "Electrons between the atoms, as in an electride, count as an atom's unless the density has a maximum there.", "The remaining notes are on the crystal's structure and ground state.", "r²SCAN can give a metal moments that are too large, or that the real one lacks, and can choose the wrong order."], "structure": {"cell": {"a": 5.306, "b": 3.66, "c": 7.542, "beta": 110.23}, "sites": [["Zr", "1a", 0, 0, 0], ["Zr", "1a", 0.4973, 0, 0.4887], ["Zr", "1b", 0.065, 0.5, 0.6366], ["Zr", "1b", 0.569, 0.5, 0.1438], ["Mn", "1a", 0.4213, 0, 0.8571], ["Ni", "1b", 0.136, 0.5, 0.28], ["P", "1a", 0.9302, 0, 0.354], ["P", "1b", 0.6453, 0.5, 0.7754]], "relaxed_in": "r²SCAN", "starting_structure": "a calculated one from the Open Quantum Materials Database"}, "values": {"mean_charges_e": {"Zr": 1.4, "Mn": -0.9, "Ni": -1.3, "P": -1.71}, "charges_of_unlike_sites_e": {"Zr1": 1.44, "Zr2": 1.44, "Zr3": 1.36, "Zr4": 1.37, "P1": -1.61, "P2": -1.81}, "mean_basin_volumes_Å3": {"Zr": 15.1, "Mn": 18.3, "Ni": 17.6, "P": 20.6}}, "ground_state": {"method": "r²SCAN", "program": "our DFT code", "energy_above_hull_meV_per_atom": 60, "magnetic_order": "antiferromagnetic"}, "run_times": {"this_property": ["Our DFT code, r²SCAN single point with Bader charges (16 atoms, 336 k-points, spin-polarised): 2.1 min on 16 vCPUs (Intel Xeon)."]}}